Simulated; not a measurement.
{"formula": "Rb3Mn2Br7", "space_group": "I4/mmm", "property": "phonon spectrum", "method": {"name": "harmonic phonons by finite displacements in r²SCAN+U+rVV10", "program": "Our DFT code for the forces and phonopy 4.13 for the interpolation, with our own scripts for the force constants and sums", "known_error": "In our tests of r²SCAN, 11 of 136 crystals with a measured structure had an imaginary mode, and in 7 crystals whose lowest mode was at 20i to 73i cm⁻¹, VASP's lay within 9 cm⁻¹ of it."}, "notes": ["The force constants are from frozen waves at 5 distinct wavevectors, on a superlattice that is at least 10 Å across.", "Its magnetic state has less symmetry than its space group, as has any distortion that comes with it, which can split modes, and where it makes two kinds of one named point, the softer is listed.", "The LO–TO splitting is from Born charges and ε∞ found by perturbation theory in our DFT code with PBEsol+U, on the crystal as relaxed in PBEsol+U, with a U of 3.9 eV on Mn, so the longitudinal modes and the highest frequency are less sure than the rest.", "The optical frequencies at Γ are without the shift of the longitudinal modes.", "The zone's boundary is listed only where a wave doubles the cell.", "The dispersion's lines are in the reciprocal axes of the conventional cell, and run from Γ up to the wave that doubles the primitive cell. A point with * is interpolated, which is least sure for the lowest branches, and can make a real mode imaginary. At ζ = 0 the longitudinal modes have their shift for that direction. The moments make some equivalent directions unlike. Each line is only one of those, and its indices don't say which.", "A negative frequency is an imaginary one.", "Wavevectors q are in the reciprocal axes of the conventional cell.", "The remaining notes are on the crystal's structure and ground state.", "In our tests on five chlorides and bromides, the gap in r²SCAN with a U was up to 1.5 eV too narrow.", "r²SCAN+U+rVV10 can choose the wrong magnetic order, or give one to a crystal that really has none."], "caution": "Some of these results are doubtful; see the notes after them.", "structure": {"cell": {"a": 5.323, "c": 27.362}, "sites": [["Rb", "2a", 0, 0, 0], ["Rb", "4e", 0, 0, 0.1803], ["Mn", "4e", 0, 0, 0.4001], ["Br", "2b", 0, 0, 0.5], ["Br", "4e", 0, 0, 0.3039], ["Br", "8g", 0, 0.5, 0.0949]], "relaxed_in": "r²SCAN+U+rVV10 (U = 1.7 eV on Mn)", "starting_structure": "a calculated one from the Materials Project"}, "values": {"has_imaginary_modes": true, "most_imaginary_frequency_cm-1": -10, "most_imaginary_at": "q = (1/2, 1/2, 0)", "highest_frequency_cm-1": 212, "optical_frequencies_at_gamma_cm-1": [28, 28, 45, 45, 48, 48, 52, 52, 62, 62, 63, 63, 65, 65, 67, 68, 70, 70, 80, 81, 84, 84, 85, 85, 96, 110, 149, 164, 176, 176, 176, 176, 191], "highest_longitudinal_frequency_at_gamma_cm-1": 212, "frequencies_at_zone_boundary_cm-1": {"q = (1/2, 1/2, 0)": [-10, 3, 26, 27, 33, 36, 51, 51, 54, 54, 55, 57, 58, 59, 61, 63, 66, 82, 83, 84, 94, 94, 99, 101, 103, 105, 111, 112, 162, 170, 177, 177, 179, 179, 184, 189], "q = (0, 0, 1)": [10, 10, 25, 25, 35, 43, 46, 46, 49, 49, 50, 50, 61, 63, 63, 65, 65, 67, 68, 70, 70, 79, 84, 84, 85, 85, 96, 109, 109, 145, 176, 176, 176, 176, 196, 200], "q = (1/2, 0, 1/2)": [15, 38, 39, 41, 43, 44, 46, 47, 48, 55, 59, 62, 63, 63, 65, 70, 74, 78, 78, 79, 79, 82, 84, 88, 90, 97, 103, 107, 158, 163, 174, 175, 176, 176, 176, 181]}, "dispersion_cm-1": {"(ζ, 0, 0)": {"ζ = 0": [0, 0, 0, 28, 28, 45, 45, 48, 52, 52, 53, 62, 63, 63, 63, 65, 65, 67, 68, 70, 71, 80, 81, 84, 84, 85, 96, 108, 110, 149, 164, 175, 175, 176, 191, 212], "ζ = 1/2*": [15, 38, 39, 41, 43, 44, 46, 47, 47, 56, 60, 61, 63, 64, 65, 70, 75, 76, 78, 79, 82, 83, 83, 84, 93, 96, 103, 107, 158, 163, 173, 174, 176, 176, 177, 181], "ζ = 1": [10, 10, 25, 25, 35, 43, 46, 46, 49, 49, 50, 50, 61, 63, 63, 65, 65, 67, 68, 70, 70, 79, 84, 84, 85, 85, 96, 109, 109, 145, 176, 176, 176, 176, 196, 200]}, "(ζ, ζ, 0)": {"ζ = 0": [0, 0, 0, 28, 28, 45, 45, 48, 52, 52, 53, 62, 63, 63, 63, 65, 65, 67, 68, 70, 71, 80, 81, 84, 84, 85, 96, 108, 110, 149, 164, 175, 175, 176, 191, 212], "ζ = 1/4*": [29, 32, 33, 37, 40, 43, 48, 48, 49, 51, 53, 55, 57, 62, 63, 63, 71, 77, 78, 85, 85, 90, 91, 92, 106, 109, 111, 111, 129, 136, 163, 165, 167, 178, 199, 206], "ζ = 1/2": [-10, 3, 26, 27, 33, 36, 51, 51, 54, 54, 55, 57, 58, 59, 61, 63, 66, 82, 83, 84, 94, 94, 99, 101, 103, 105, 111, 112, 162, 170, 177, 177, 179, 179, 184, 189]}, "(0, 0, ζ)": {"ζ = 0": [0, 0, 0, 28, 28, 45, 45, 48, 48, 52, 52, 62, 62, 63, 63, 65, 65, 67, 68, 70, 70, 81, 84, 84, 85, 85, 90, 101, 110, 150, 175, 175, 176, 176, 191, 201], "ζ = 1/2*": [7, 7, 20, 27, 27, 46, 46, 48, 48, 51, 51, 54, 62, 62, 65, 65, 65, 67, 68, 70, 70, 77, 84, 84, 85, 85, 95, 103, 110, 147, 175, 175, 176, 176, 193, 201], "ζ = 1": [10, 10, 25, 25, 35, 43, 46, 46, 49, 49, 50, 50, 61, 63, 63, 65, 65, 67, 68, 70, 70, 79, 84, 84, 85, 85, 96, 109, 109, 145, 176, 176, 176, 176, 196, 200]}}, "density_of_states": {"bin_width_cm-1": 20, "percent_of_modes": [2, 10, 25, 17, 15, 9, 2, 3, 11, 4, 1], "percent_imaginary": 0.2}, "mean_frequency_cm-1": null, "zero_point_energy_meV_per_atom": null, "vibrational_entropy_J_per_K_mol_atoms": null, "isochoric_heat_capacity_J_per_K_mol_atoms": null}, "ground_state": {"method": "r²SCAN+U+rVV10", "program": "our DFT code", "energy_above_hull_meV_per_atom": 11, "magnetic_order": "antiferromagnetic"}, "notes_on_the_results": {"notes": ["There are imaginary modes at 2 of the 5 wavevectors that were calculated. The lowest calculated mode is 10i cm⁻¹ at q = (1/2, 1/2, 0). It has 91% of its kinetic energy on Br. Br moves furthest. So the crystal would probably distort at 0 K, unless zero-point motion prevents it. Heat can make such a structure stable, which harmonic phonons can't show.", "The sums over the modes don't count as values, since they need every mode to be real. With every imaginary mode, which is 0.2% of all, taken as a real one of the same size, the sums over the zone give a mean frequency of 89 cm⁻¹, a zero-point energy of 16.5 meV per atom, and at 298 K an entropy of 50.4 and a heat capacity of 24.5 J/(K·mol of atoms).", "The forces are those of its calculated antiferromagnetic order at 0 K."]}, "run_times": {"this_property": ["Our DFT code, r²SCAN+U+rVV10 single point, 54 runs (spin-polarised): from 20 s (24 atoms, 36 k-points) to 63 s (48 atoms, 18 k-points) on 16 vCPUs (AMD EPYC), summing to 35 min.", "Our DFT code, PBEsol+U single point (24 atoms, 15 k-points, spin-polarised): 14 s on 4 vCPUs (AMD EPYC).", "Our DFT code, PBEsol+U single point (24 atoms, 75 k-points, spin-polarised): 11 s on 16 vCPUs (AMD EPYC).", "Our DFT code, PBEsol+U relaxation (24 atoms, 15 k-points, spin-polarised, 5 steps): 12 s on 16 vCPUs (AMD EPYC).", "Our DFT code, PBEsol+U single point with band energies, 2 runs (24 atoms, 75 k-points, spin-polarised): 17 s (bands at 11 k-points) and 26 s (bands at 34 k-points) on 16 vCPUs (AMD EPYC).", "Our DFT code, PBEsol+U DFPT permittivity and Born charges with their ground state (24 atoms, 15 k-points, further k-points of its own for the field's response, spin-polarised): 62 s on 16 vCPUs (AMD EPYC).", "phonopy, phonon spectrum and thermal properties from given force constants (12 atoms): 3 s on 4 vCPUs (AMD EPYC).", "phonopy, phonon density of states from given force constants (12 atoms): 2 s on 4 vCPUs (AMD EPYC).", "phonopy, phonon dispersion from given force constants (12 atoms): 2 s on 4 vCPUs (AMD EPYC).", "Together these used 9.8 vCPU-hours."]}}